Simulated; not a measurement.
{"formula": "BaMg3(CO3)4", "space_group": "R32", "property": "point defect", "of": {"defect": "K on Ba's site"}, "method": {"name": "r²SCAN supercell at one k-point, searched from several starting structures in PBEsol, corrected for its size, and set against HSE06's band edges", "program": "VASP 6.6.1, with our DFT code for the band edges and the permittivity, and pydefect 0.10.1 for the correction", "known_error": "Twenty-four acceptors' levels were 0.26 eV from measured ones on average, and mostly too deep; formation energies were 0.5 eV off for Schottky and Frenkel pairs, nearly all in halides, and a like calculation of neutral oxygen vacancies was 0.8 eV off."}, "notes": ["Charges from +1 to −1 were calculated, in a supercell of 80 atoms whose images lie 9.6 Å apart. There, at one mean-value k-point, away from Γ, VASP relaxed eight defect structures with PBEsol, and then, with r²SCAN, the best at each charge that the defect held. A relaxation stops, often at its first step in the second functional, once it is predicted to gain under 4 meV more in the first or 8 meV in the second, and that gain is counted. One that runs out of steps may have up to 50 meV left. The size correction (after Kumagai and Oba) uses a static permittivity of 8 to 20 by axis.", "The remaining notes are on the crystal's structure and ground state.", "The gap in r²SCAN is typically 20 to 30% too narrow, by our tests."], "caution": "Some of these results are doubtful; see the notes after them.", "structure": {"cell": {"a": 9.638, "c": 8.128}, "sites": [["Ba", "3a", 0, 0, 0], ["Mg", "9d", 0.5488, 0, 0], ["C", "3b", 0, 0, 0.5], ["C", "9e", 0.4496, 0, 0.5], ["O", "9e", 0.5854, 0, 0.5], ["O", "9e", 0.8659, 0, 0.5], ["O", "18f", 0.0121, 0.2164, 0.2007]], "relaxed_in": "r²SCAN", "starting_structure": "a calculated one from the Alexandria database"}, "values": {"host_band_gap_eV": 6.81, "stable_charges": [-1], "further_charges_may_be_stable": true, "transition_levels": [], "formation_energy_with_fermi_level_at_valence_band_top_eV": {"-1": 1.75}, "formation_energy_with_fermi_level_in_mid_gap_eV": -1.66, "growth_for_these_energies": {"favours_the_defect": "most", "chemical_potentials_from_elements_at_0_K_eV": {"K": -3.31, "Ba": -7.06}, "in_equilibrium_with": ["the phases into which the crystal would decompose, in its place", "O₂ gas at 1000 K and 1 bar", "solid BaCO₃ from the Materials Project", "solid K₂C₂O₅ from our own calculations"]}}, "ground_state": {"method": "r²SCAN", "program": "our DFT code", "energy_above_hull_meV_per_atom": 36, "magnetic_order": "none"}, "notes_on_the_results": {"notes": ["Aligned by the mean electrostatic potential, HSE06's valence-band top lies 0.93 eV below r²SCAN's, and its conduction-band bottom 0.43 eV above r²SCAN's, whose gap is 5.46 eV with the supercell's settings. Unless it is said below, a deep level stays put while those edges move, so its depth changes by that edge's shift.", "It isn't known whether the defect can turn positive.", "At a charge of −1, it has 6 O at 2.58 Å and 6 C at 3.10 Å, where Ba had 6 O at 2.60 Å and 6 C at 3.13 Å. At a charge of 0 the defect has the localised hole. It is shared by two O, which close from 2.24 to 2.11 Å and hold 52% and 34% of its orbital.", "These energies put the crystal 36 meV per atom above its competing phases of other formulas, so it is taken as level with them, which narrows the chemical potentials' range or fixes them.", "The following capture's numbers are only for information, and aren't settled, since the energy of one of its two charges isn't. At a charge of 0 the defect can capture an electron from the conduction-band bottom, which frees 5.51 eV. The atoms then move, by 2.4 amu^½ Å in mass-weighted distance, and give 1.28 eV to phonons, so the emission peaks at 4.23 eV. Of that relaxation, 0.48 eV is the correction for the cell's size, mostly for the ions' polarisation beyond it. The motion and its forces are only those within the cell. By the forces that set off that motion, the phonons' mean energy is 97 meV, and so the Huang–Rhys factor is 13. That makes the band 0.83 eV wide at half its height in the cold, and 0.85 eV at 300 K. The two states' parabolas cross 3.5 eV up, which is the classical barrier to capture without light. Any error in HSE06's gap passes into these energies.", "A hole traps itself beside it by 1.30 eV, and in the perfect crystal by 1.21 eV, so the defect hardly binds it, and the energy and levels at a charge of 0 aren't counted.", "These numbers aren't settled, and are only for information. With the Fermi level at the valence-band top, the formation energy came out at 0.44 eV at a charge of 0. A localised carrier's energy is from an orbital of the distorted cell without it, and moves with its band edge from r²SCAN to HSE06. Counted from the valence-band top, the runs put the level (0/−1) at 1.30 eV.", "O₂ is taken as no richer than at 1000 K and 1 bar, and all else is at 0 K. With the Fermi level less than 5.07 eV below the conduction-band bottom its energy is below zero, so it would form until it had pushed the Fermi level back.", "Only the nearest neighbours are listed, so longer bonds may be left out. HSE06 often makes so wide a gap too narrow, by a few tenths of an eV or, in the widest, by over 2 eV, so levels may lie further from one edge or both than is given, and one just inside the true gap may be missed. The edges' error also passes into the formation energies of charged states, and of those with a shallow or localised carrier."]}, "run_times": {"this_property": ["Our DFT code, r²SCAN single point (20 atoms, 54 k-points): 11 s on 4 vCPUs (AMD EPYC).", "Our DFT code, HSE06 single point with band energies (20 atoms, 3×3×3 k-mesh, bands at 4 k-points): 45 s on 16 vCPUs (AMD EPYC).", "Our DFT code, r²SCAN single point with band energies (20 atoms, 100 k-points, bands at 4 k-points): 13 s on 4 vCPUs (AMD EPYC).", "Our DFT code, r²SCAN DFPT Γ-point phonons, permittivity and Born charges with their ground state (20 atoms, 54 k-points, further k-points of its own for the field's response): 33 s on 16 vCPUs (AMD EPYC).", "pydefect, finite-size charge corrections, 12 runs: 2 to 4 s each on 4 vCPUs, summing to 30 s.", "Its runs, timed or not, include those on the perfect crystal, and any on an element, but not those behind its hull of competing phases."]}}